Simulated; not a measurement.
{"formula": "PtRuO4", "space_group": "Cmmm", "property": "magnetic ordering temperature, exchange couplings and magnons", "method": {"name": "r²SCAN linear response, with a classical Monte Carlo", "program": "The DFT code and UppASD 6.0.2"}, "notes": ["These values belong to the calculated collinear order, which may well not be the real one, and another order would have others.", "The spins are turned slightly, with all the electrons free to relax, and the energy is mapped on E = −Σ J e·e over pairs of unit vectors, so a positive J favours parallel spins.", "The Curie–Weiss temperature is much rougher than an ordering temperature, and can have the wrong sign where couplings compete.", "A coupling's neighbours are the number of such pairs that an atom of its first site has, on average.", "The values leave out spin–orbit coupling.", "The remaining notes are on the crystal's structure and ground state.", "The ground state's two gaps alone don't show whether spin–orbit coupling has inverted the bands.", "Without a U, r²SCAN can turn an insulating oxide or halide with moments into a metal.", "The magnetic orders were compared without spin–orbit coupling, which is strong on Ru, and can change which is lowest.", "r²SCAN can give a metal moments that are too large, or that the real one lacks, and can choose the wrong order."], "caution": "Some of these results are doubtful; see the notes after them.", "structure": {"cell": {"a": 6.423, "b": 6.388, "c": 3.136}, "sites": [["Pt", "2a", 0, 0, 0], ["Ru", "2c", 0.5, 0, 0.5], ["O", "4h", 0.1944, 0, 0.5], ["O", "4i", 0, 0.3114, 0]], "relaxed_in": "r²SCAN", "starting_structure": "a calculated one from the Open Quantum Materials Database"}, "values": {"neel_temperature_K": 177, "mean_field_temperature_K": 378, "curie_weiss_temperature_K": -307, "model_keeps_the_order": true, "magnon_bandwidth_meV": 140, "fastest_magnon_speed_km_per_s": 62, "slowest_magnon_speed_km_per_s": 3.3, "mean_spins_with_what_they_induce_μB": {"Ru": 1.65}, "chief_couplings": [{"pair": "Ru–Ru", "distance_Å": 3.14, "neighbours": 2, "spins": "opposed", "J_meV": -38.1}, {"pair": "Ru–Ru", "distance_Å": 4.53, "neighbours": 4, "spins": "opposed", "J_meV": -0.9}, {"pair": "Ru–Ru", "distance_Å": 5.51, "neighbours": 8, "spins": "parallel", "J_meV": 0.7}, {"pair": "Ru–Ru", "distance_Å": 6.27, "neighbours": 2, "spins": "parallel", "J_meV": 3.9}, {"pair": "Ru–Ru", "distance_Å": 6.39, "neighbours": 2, "spins": "parallel", "J_meV": -3.4}, {"pair": "Ru–Ru", "distance_Å": 6.42, "neighbours": 2, "spins": "parallel", "J_meV": 2.1}]}, "ground_state": {"method": "r²SCAN", "program": "dft", "energy_above_hull_meV_per_atom": 7, "magnetic_order": "antiferromagnetic"}, "notes_on_the_results": {"notes": ["In this calculation it is an insulator, with a gap of 0.12 eV. That is judged on a k-mesh, between whose points so narrow a gap may close.", "All of one atom's couplings add up to: Ru +97.8 meV. In such a sum each counts as positive where it favours this order. The model fades them out between 7 and 14 Å, and each sum is of the faded ones, though the chief couplings are given whole. In the model, parallel spins lie 89 meV per spin above this order, with the structure held.", "In the model this order is stable against every small turn, so no spiral, canting or other order lies lower.", "In one direction its order has next to no stiffness, since its layers or chains are hardly coupled or since couplings cancel, and a lone layer or chain of such spins never quite orders. So the Monte Carlo's figure is only an estimate: the temperature at which the order spreads across the finite sample that was simulated, or across one of its layers. Whether and where the real crystal orders would depend on its anisotropy and on quantum fluctuations, which are left out.", "The magnons are from linear spin-wave theory without anisotropy. The highest magnons lie above this calculation's gap of about 0.12 eV, though the theory assumes that they lie far below the electrons' own excitations. So their bandwidth may be far too high.", "The response is on a k-mesh of 216 points, with a smearing of 0.05 eV. The DFT code warned that this smearing is too wide for a gap on that mesh, so the couplings may be far from those at 0 K.", "The remaining notes are on the crystal's structure and ground state.", "The crystal lies 7 meV per atom above another structure of this formula, one from Alexandria in space group I4_1md."]}, "run_times": {"this_property": ["r²SCAN single point (12 atoms, 108 k-points, spin-polarised, light settings): 11 s on 4 vCPUs (AMD EPYC).", "r²SCAN single point with exchange couplings (12 atoms, 6×6×6 k-mesh, spin-polarised): 66 s on 16 vCPUs (Intel Xeon).", "UppASD, classical Heisenberg Monte Carlo temperature scan with the model's ground state and spin waves (2 spins and 180 couplings per cell, supercells of some thousands of spins): 3.0 min on 2 vCPUs (AMD EPYC).", "Together these used 24 vCPU-minutes."]}}